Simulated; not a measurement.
{"material": "Pm-3m NiAl(110) on Im-3m W(110)", "family": "joints between two conductors", "design": {"substrate": "W", "film": "NiAl", "fit": 1}, "method": "One abrupt interface between two stoichiometric slabs in vacuum, at 0 K, with the film strained to the substrate. Indices are on the axes of each space group's standard setting. Each crystal was relaxed beforehand in r²SCAN+rVV10 in VASP. The learned potential PET-MAD ranked its faces and endings, and with D3 chose the arrangement, and but for magnetic metals and some other magnets set the film's thinning and inner displacements and each slab's far face, which DFT holds as they are. r²SCAN+rVV10 in our DFT code (PAW, 480 eV, dipole correction) relaxed up to 6 Å on each side of the interface, and the same atoms of each slab alone, for up to three pairs of endings. The values are those of the pair with the highest work of separation less the cost of its two cuts, which is the potential's less what the bare slabs gain in DFT.", "check_against_measurements": {"summary": "The works were compared with published values for 30 pairs. The 6 pairs of solid elements, whose values rest on estimated surface energies, were 0.27 J/m² off (root mean square), but the 24 of a metal on a carbide, nitride or boride, mostly measured as liquid drops and then raised by 28% (the median by which the solid metals' calculated surface energies exceed their liquids' measured surface tensions), were 1.3 J/m² too high on average, and their differences hardly beat predicting none (1.15 against 1.26 J/m²). The work functions of 41 faces, nearly all of elements, were 0.31 eV off, and 0.11 eV too low on average. Works between other compounds, and the distance, are unchecked. About a fifth of the library was added after this comparison: most of its magnets, ordered alloys and semimetals, every crystal of over 24 atoms, and those with Pr, Nd or a noble gas.", "properties": {"work of separation": {"bar": "missed, with an error in a change of 1.18 J/m², against a bar of 0.45 and 1.44 for predicting no change", "least_change_taken_as_resolved": "1.45 J/m²"}, "contact potential": {"bar": "missed, with an error in a change of 0.41 eV, against a bar of 0.30 and 0.82 for predicting no change", "least_change_taken_as_resolved": "0.45 eV"}}}, "warnings": ["Nothing tests how far the two crystals would react in time, or whether this interface could be grown. Other faces, endings or oxygen contents can give very different values."], "substrate": {"formula": "W", "space_group": "Im-3m", "lattice_lengths_A": [3.159, 3.159, 3.159], "face": "(110)", "cells_in_the_ending": 1, "outer_planes_before_relaxing": "W, W at 2.2 Å", "bare_work_function_eV": 4.98}, "film": {"formula": "NiAl", "space_group": "Pm-3m", "lattice_lengths_A": [2.857, 2.857, 2.857], "face": "(110)", "cells_in_the_ending": 1, "outer_planes_before_relaxing": "NiAl, NiAl at 2.0 Å", "on_the_relaxed_bare_face": "each element's outermost atom lies at a depth of 0.0 Å for Al and 0.3 Å for Ni", "note": "The lattice lengths are the unstrained crystal's, and the bare levels the strained film's.", "bare_work_function_eV": 4.77}, "fit": "2 cells of NiAl(110) on 3 of W(110), with [001] along [1-1-1], in 21.2 Å² and 42 atoms; the film is strained by −4.3% and −4.3% in the plane and +2.5% along its normal", "values": {"work_of_separation_J_per_m2": 4.42, "shortest_distance_across_A": 2.59, "contact_potential_eV": -0.21}, "standard_errors": {}, "definitions": {"work_of_separation_J_per_m2": "The energy to part the interface into two relaxed slabs, with the film still strained.", "shortest_distance_across_A": "The shortest distance between an atom of the substrate and one of the film.", "contact_potential_eV": "The film's work function less the substrate's, on the bare faces that join."}, "search": ["the learned potential PET-MAD, with D3's dispersion, relaxed 32 placings, and has a work of separation of 4.58 J/m² for this one", "NiAl ends, before relaxing and in one cell of its face, in NiAl, NiAl at 2.0 Å"], "other_endings": [], "bonding": "shortest distance across 2.59 Å (Ni–W, the film's atom first); contacts within 1.17 times their covalent radii and 0.7 Å of both atoms' shortest: Ni–W 28.3 per nm² at 2.59–2.96 Å, Al–W 18.9 per nm² at 2.69–2.70 Å", "structure": {"cell_A": [[2.736, 0.0, 0.0], [0.0, 7.738, 0.0], [0.0, 0.0, 38.4]], "symbols": "W W W W W W W W W W W W W W W W W W Ni Al Ni Al Ni Al Ni Al Ni Al Ni Al Ni Al Ni Al Ni Al Ni Al Ni Al Ni Al", "substrate_atoms": 18, "positions_from_the_learned_potential_A": [[0.91, 1.29, 7.32], [0.0, 0.0, 9.48], [0.91, 1.29, 11.7], [2.74, 7.74, 13.94], [0.91, 1.29, 16.17], [0.05, 0.02, 18.37], [0.0, 3.87, 7.32], [1.82, 2.58, 9.48], [0.0, 3.87, 11.7], [1.82, 2.58, 13.94], [2.73, 3.87, 16.17], [1.82, 2.58, 18.39], [1.82, 6.45, 7.32], [0.91, 5.16, 9.48], [1.82, 6.45, 11.7], [0.91, 5.16, 13.94], [1.82, 6.45, 16.17], [0.85, 5.14, 18.37], [1.83, 6.45, 30.87], [0.46, 0.65, 31.08], [1.83, 0.65, 28.87], [0.46, 6.45, 28.9], [1.83, 6.45, 26.84], [0.46, 0.65, 26.83], [1.83, 0.65, 24.78], [0.46, 6.45, 24.78], [1.83, 6.45, 22.72], [0.45, 0.65, 22.73], [1.77, 0.68, 20.66], [0.46, 6.45, 20.69], [1.83, 2.59, 30.87], [0.46, 4.52, 31.08], [1.83, 4.52, 28.87], [0.46, 2.58, 28.9], [1.83, 2.58, 26.84], [0.46, 4.52, 26.83], [1.83, 4.52, 24.78], [0.46, 2.58, 24.79], [1.83, 2.58, 22.74], [0.47, 4.52, 22.73], [1.87, 4.5, 20.67], [0.46, 2.59, 20.7]], "relaxed_positions_A": [[0.91, 1.29, 7.32], [0.0, 0.0, 9.48], [0.91, 1.29, 11.7], [2.73, 7.74, 13.94], [0.91, 1.29, 16.17], [0.06, 0.03, 18.38], [0.0, 3.87, 7.32], [1.82, 2.58, 9.48], [0.0, 3.87, 11.7], [1.82, 2.58, 13.93], [2.74, 3.87, 16.17], [1.82, 2.58, 18.4], [1.82, 6.45, 7.32], [0.91, 5.16, 9.48], [1.82, 6.45, 11.7], [0.92, 5.16, 13.94], [1.82, 6.45, 16.16], [0.85, 5.13, 18.38], [1.83, 6.45, 30.94], [0.46, 0.65, 31.15], [1.82, 0.65, 28.94], [0.46, 6.45, 28.98], [1.83, 6.45, 26.92], [0.46, 0.65, 26.91], [1.82, 0.65, 24.84], [0.46, 6.45, 24.84], [1.83, 6.45, 22.74], [0.44, 0.64, 22.76], [1.77, 0.68, 20.66], [0.46, 6.45, 20.7], [1.83, 2.58, 30.94], [0.46, 4.52, 31.15], [1.82, 4.52, 28.94], [0.46, 2.58, 28.98], [1.83, 2.58, 26.92], [0.46, 4.52, 26.91], [1.83, 4.51, 24.84], [0.46, 2.58, 24.84], [1.83, 2.58, 22.76], [0.47, 4.52, 22.77], [1.88, 4.49, 20.66], [0.46, 2.58, 20.72]], "largest_force_eV_per_A": 0.008}, "run_times": ["structure search with the learned potential PET-MAD and D3 (42 atoms): 63 s on 16 vCPUs (AMD EPYC).", "r²SCAN+rVV10 relaxation of a slab in our DFT code, 3 runs (18 to 42 atoms): 18 to 81 s each on 16 vCPUs (AMD EPYC, Intel Xeon).", "r²SCAN+rVV10 single point of a slab in our DFT code, 3 runs (18 to 42 atoms): 11 to 50 s each on 16 vCPUs (AMD EPYC)."]}